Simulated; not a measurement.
{"material": "amorphous Si₉₀C₁₀ at 2.202 g/cm³", "family": "covalent amorphous films", "design": {"base": "Si", "second": "C", "second_percent": 10, "third": null, "third_percent": 0, "fourth": null, "fourth_percent": 0, "packing": 93}, "nominal_atomic_percent": {"C": 10.0, "Si": 90.0}, "method": "One cell of this glass, which learned potentials quenched from the melt and DFT then relaxed. One cell's values scatter about the glass's. Springs hindered gas molecules from forming while it was hot, and where there is Si they also hinder any O from bonding to C or H. The density is an input. So fast a quench leaves far more dangling bonds than a real film has, and the composition may really crystallise or unmix. VASP then calculated the cells in r²SCAN+rVV10 at one k-point, without spin. A cell counts as relaxed if no force is over 0.15 eV/Å. A learned potential proposes how the ions follow a strain or a field, and directions in which it slides are pinned. That can leave one cell's modulus a fifth too high. The moduli are Voigt's averages, an upper bound. Neighbours are counted within 0.4 Å of the sum of their covalent radii but not across four-membered rings, and their means are over the atoms other than hydrogen. The mean bond length averages each kind of bond's median, and leaves out bonds to hydrogen. The formation energy is from the elements' crystals and molecules, whose runs had their own cutoff and k-meshes, with no correction. The electrons' responses are plain r²SCAN's. The spectrum is of independent electrons on a finer mesh, with the empty bands raised by HSE06's shift. The index is at 633 nm, from ε∞ in a finite field, with that spectrum's dispersion. A defect's absorption can pull a cell's index below √ε∞.", "check_against_measurements": {"summary": "Against measurements on deposited films, at their measured densities, this method's mean error, and its root-mean-square error in a change, were: Young's modulus 15% high and 31% (9 cases, and 4 with no value); index 31% high and 76% (10 cases, and 7 with no value); dielectric constant κ 4% low and 23% (13 cases, and 1 with no value). Over amorphous materials of all sorts, they were 1% high and 2% for 50 bond lengths, and 1% high and 13% for 53 coordination numbers. The index did no better than predicting no change. No formation energy or thermal conductivity was compared.", "properties": {"Young's modulus": {"bar": "missed, with an error in a change of 31%, against a bar of 22% and 143% for predicting no change", "least_change_taken_as_resolved": "37%"}, "dielectric constant κ": {"bar": "missed, with an error in a change of 23%, against a bar of 15% and 40% for predicting no change", "least_change_taken_as_resolved": "27%"}, "mean bond length": {"bar": "missed, with an error in a change of 2.7% among films, against a bar of 2% and 22% for predicting no change", "least_change_taken_as_resolved": "4%"}, "mean coordination number": {"bar": "missed, with an error in a change of 13% (15% among films), against a bar of 10% and 69% for predicting no change", "least_change_taken_as_resolved": "17%"}}, "failed": {"refractive index": "an error in a change of 76%, against a bar of 3.5% and 18% for predicting no change"}}, "atoms_in_the_cell": {"C": 10, "Si": 90}, "density_g_per_cm3": 2.202, "youngs_modulus_gpa": 105.106, "mean_coordination": 3.9, "mean_bond_length_angstrom": 2.303, "formation_energy_ev_per_atom": 0.348, "pressure_gpa": -2.438, "bulk_modulus_gpa": 63.484, "shear_modulus_gpa": 42.933, "hse06_gap_between_levels_at_gamma_ev": 0.188, "failures": ["It gave no response to a field. Its gap in r²SCAN is under 0.25 eV, which is too narrow for a finite field."], "structure_from_the_learned_potential": {"cubic_cell_side_angstrom": 12.592, "positions_angstrom": {"C": [[4.5, 9.496, 9.223], [0.07, 10.06, 7.164], [4.178, 11.811, 11.249], [3.35, 12.338, 8.587], [3.335, 8.881, 9.556], [2.196, 11.635, 8.59], [3.033, 11.14, 11.43], [1.124, 9.002, 7.118], [1.082, 7.037, 9.943], [0.675, 10.094, 11.061]], "Si": [[11.02, 12.488, 5.744], [7.325, 9.953, 5.247], [0.384, 4.542, 0.042], [0.504, 3.272, 9.655], [1.276, 7.919, 0.963], [0.196, 3.815, 6.317], [9.571, 3.628, 9.453], [6.75, 12.155, 8.562], [6.027, 8.656, 8.541], [0.08, 5.466, 10.449], [8.896, 0.69, 5.238], [5.548, 2.416, 11.396], [6.071, 1.75, 9.145], [1.534, 6.482, 5.258], [9.137, 6.919, 8.555], [11.361, 3.02, 2.774], [5.992, 9.59, 3.33], [8.173, 0.347, 3.005], [11.515, 10.199, 5.564], [6.995, 12.206, 6.166], [8.779, 4.911, 5.195], [3.985, 6.033, 11.725], [12.265, 6.078, 6.592], [10.635, 10.054, 1.606], [0.83, 3.321, 3.968], [0.738, 8.256, 11.344], [4.745, 11.401, 9.44], [12.275, 1.667, 11.248], [3.636, 7.631, 0.856], [1.485, 11.136, 12.506], [0.407, 7.641, 8.232], [6.316, 11.657, 2.281], [5.968, 5.057, 7.649], [11.721, 1.064, 1.696], [0.488, 9.97, 1.805], [3.878, 6.605, 2.953], [7.43, 7.629, 12.576], [7.186, 4.037, 2.125], [3.753, 2.404, 5.853], [3.868, 1.526, 8.114], [9.553, 8.816, 5.385], [7.514, 3.302, 8.184], [3.643, 5.16, 8.301], [7.121, 3.898, 12.331], [9.86, 12.337, 1.455], [11.144, 3.077, 0.243], [5.053, 0.377, 12.419], [9.698, 6.922, 12.302], [8.065, 2.773, 5.985], [1.063, 0.872, 0.349], [2.381, 1.458, 4.117], [9.972, 6.551, 6.345], [9.107, 2.808, 11.673], [0.174, 6.076, 1.761], [11.514, 2.77, 8.056], [4.485, 0.687, 2.171], [7.814, 9.743, 11.559], [6.029, 8.223, 6.173], [6.865, 6.559, 9.171], [2.12, 3.014, 0.741], [10.441, 6.405, 1.948], [6.333, 5.958, 11.403], [7.725, 10.129, 9.205], [2.816, 3.229, 9.392], [9.427, 4.473, 2.946], [2.168, 10.31, 9.99], [6.67, 5.989, 5.525], [1.781, 5.37, 3.27], [3.55, 3.636, 11.587], [2.977, 7.009, 9.778], [4.242, 8.433, 4.572], [10.31, 5.787, 10.253], [11.505, 10.374, 10.566], [0.803, 10.289, 4.137], [10.089, 9.271, 12.057], [11.481, 9.376, 8.487], [2.044, 8.772, 5.507], [6.011, 1.813, 5.202], [6.391, 1.933, 2.86], [2.525, 4.529, 6.373], [9.535, 8.349, 2.965], [0.735, 11.834, 7.443], [0.861, 12.478, 5.111], [7.241, 7.858, 2.346], [6.117, 5.881, 3.206], [11.363, 0.446, 8.031], [9.315, 9.136, 7.878], [10.776, 0.007, 10.334], [8.999, 0.423, 11.926], [7.069, 11.743, 12.554]]}}, "structure_relaxed_by_dft": {"cubic_cell_side_angstrom": 12.592, "positions_angstrom": {"C": [[4.483, 9.48, 9.235], [0.057, 10.065, 7.144], [4.15, 11.823, 11.253], [3.348, 12.334, 8.573], [3.319, 8.836, 9.553], [2.186, 11.627, 8.589], [3.026, 11.111, 11.446], [1.113, 8.985, 7.097], [1.064, 7.016, 9.971], [0.665, 10.077, 11.058]], "Si": [[11.049, 12.482, 5.732], [7.314, 9.929, 5.295], [0.392, 4.529, 0.056], [0.493, 3.258, 9.618], [1.298, 7.927, 0.985], [0.191, 3.788, 6.264], [9.57, 3.636, 9.442], [6.736, 12.177, 8.568], [6.002, 8.644, 8.546], [0.076, 5.427, 10.467], [8.932, 0.693, 5.252], [5.514, 2.439, 11.398], [6.058, 1.762, 9.163], [1.527, 6.514, 5.269], [9.124, 6.912, 8.577], [11.379, 3.04, 2.746], [6.017, 9.591, 3.337], [8.188, 0.344, 3.032], [11.515, 10.19, 5.533], [7.002, 12.217, 6.166], [8.776, 4.909, 5.192], [3.961, 6.029, 11.766], [12.271, 6.07, 6.595], [10.626, 10.07, 1.597], [0.875, 3.342, 3.891], [0.792, 8.253, 11.376], [4.727, 11.39, 9.453], [12.268, 1.657, 11.229], [3.708, 7.75, 0.834], [1.475, 11.145, 12.515], [0.401, 7.622, 8.25], [6.352, 11.645, 2.301], [5.95, 5.039, 7.65], [11.712, 1.079, 1.668], [0.473, 9.981, 1.804], [3.886, 6.619, 2.926], [7.435, 7.615, 12.571], [7.194, 4.037, 2.113], [3.778, 2.445, 5.854], [3.859, 1.513, 8.1], [9.572, 8.803, 5.374], [7.504, 3.306, 8.196], [3.635, 5.132, 8.31], [7.125, 3.896, 12.317], [9.849, 12.346, 1.435], [11.137, 3.097, 0.204], [5.027, 0.389, 12.393], [9.719, 6.919, 12.314], [8.104, 2.775, 6.002], [1.064, 0.865, 0.324], [2.405, 1.476, 4.127], [9.962, 6.54, 6.368], [9.105, 2.803, 11.662], [0.203, 6.078, 1.761], [11.495, 2.767, 8.024], [4.535, 0.682, 2.157], [7.789, 9.743, 11.563], [6.03, 8.199, 6.199], [6.847, 6.548, 9.175], [2.128, 3.0, 0.818], [10.473, 6.415, 1.959], [6.315, 5.949, 11.404], [7.687, 10.151, 9.212], [2.81, 3.193, 9.403], [9.433, 4.498, 2.933], [2.174, 10.288, 9.972], [6.661, 5.977, 5.528], [1.82, 5.409, 3.288], [3.498, 3.631, 11.602], [2.986, 6.961, 9.792], [4.263, 8.423, 4.58], [10.315, 5.789, 10.271], [11.488, 10.369, 10.559], [0.802, 10.29, 4.126], [10.066, 9.279, 12.049], [11.484, 9.37, 8.48], [2.066, 8.798, 5.486], [6.04, 1.824, 5.215], [6.42, 1.938, 2.871], [2.511, 4.566, 6.366], [9.537, 8.36, 2.957], [0.738, 11.841, 7.442], [0.882, 12.481, 5.124], [7.244, 7.852, 2.345], [6.117, 5.879, 3.198], [11.356, 0.45, 8.026], [9.306, 9.143, 7.94], [10.758, 0.005, 10.322], [8.965, 0.416, 11.9], [7.031, 11.762, 12.544]]}}, "run_times": ["melt and quenches on learned NEPs in LAMMPS, and an anneal on PET-MAD-S 1.6, 6 runs (100 atoms): 2,763 to 4,478 s each on 4 vCPUs (AMD EPYC, Intel Xeon).", "r²SCAN+rVV10 relaxation in VASP, 6 runs (100 atoms): 329 to 2,093 s each on 16 vCPUs (AMD EPYC, Intel Xeon).", "r²SCAN response to a field in VASP (100 atoms): 1,730 s on 16 vCPUs (AMD EPYC).", "r²SCAN+rVV10 force constants in VASP (100 atoms): 445 s on 16 vCPUs (Intel Xeon).", "r²SCAN+rVV10 elastic constants in VASP, 6 runs (100 atoms): 721 to 1,201 s each on 16 vCPUs (AMD EPYC, Intel Xeon).", "HSE06 levels in VASP, 4 runs (100 atoms): 66 to 137 s each on 16 vCPUs (AMD EPYC, Intel Xeon).", "r²SCAN optical spectrum in VASP, 4 runs (100 atoms): 371 to 573 s each on 16 vCPUs (AMD EPYC, Intel Xeon).", "r²SCAN response to a field in VASP, with no result, 3 runs: 58 to 115 s each on 16 vCPUs (AMD EPYC, Intel Xeon)."]}